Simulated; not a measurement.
{"formula": "VSe2", "space_group": "R-3m", "property": "magnetocrystalline anisotropy and orbital moments", "method": {"name": "r²SCAN with spin–orbit coupling, in the projected form, by second variation, summed by tetrahedra", "program": "dft", "known_error": "On 20 ferromagnetic metals in our tests, given their measured structures and orders, it had the measured easy direction for 16 and the anisotropy constant within a factor of two for 10, but another order can reverse its sign. r²SCAN has no unique form for spins that can tilt. On 60 random magnets with small cells, in the DFT code but with smearing, older PAW data and coarser k-meshes, the spin–orbit part in its multicollinear form, which we trust less, differed from the projected form's by a median of 21%, and had the other sign for 6. In the projected form, second variation came within 10% of self-consistent runs for 56 of the 58 of those that had both."}, "notes": ["The anisotropy is for 0 K, and includes the dipolar energy. We haven't tested the orbital moments against measurements.", "The remaining notes are on the crystal's structure and ground state.", "Without a U, r²SCAN+rVV10 can turn an insulating sulfide or selenide with moments into a metal, as r²SCAN did GaV₄S₈ in our tests, though most such metals had no gap in HSE06 either.", "r²SCAN+rVV10 can give a metal moments that are too large, or that the real one lacks, and can choose the wrong order."], "caution": "The crystal's structure or ground state is in some doubt; see the notes after the results.", "structure": {"cell": {"a": 3.397, "c": 18.897}, "sites": [["V", "3a", 0, 0, 0], ["Se", "6c", 0, 0, 0.252]], "relaxed_in": "r²SCAN+rVV10", "starting_structure": "a calculated one from the Alexandria database"}, "values": {"anisotropy_constant_MJ_per_m3": -1.02, "anisotropy_energy_meV_per_magnetic_atom": -0.4, "easy_plane_at_right_angles_to": "c", "direction_is_clear_of_the_k_point_error": true, "spin_magnetisation_T": 0.2, "orbital_moments_μB": {"spins along c": {"V": -0.031, "Se": 0.004}, "spins along a": {"V": -0.022, "Se": 0.009}}}, "ground_state": {"method": "r²SCAN+rVV10", "program": "dft", "energy_above_hull_meV_per_atom": 17, "magnetic_order": "ferromagnetic", "kind_of_order_is_decided_in_this_method": false}, "notes_on_the_results": {"notes": ["Spin–orbit coupling is added to the collinear state by second variation. In r²SCAN the spin moments within atomic spheres are V 1.24, Se −0.13 μB.", "The spins lie in the plane at right angles to c. Along c they cost 0.400 meV per magnetic atom more, so K = −1.02 MJ/m³, to within about 0.07 from the k-points and how they are summed.", "In meV per magnetic atom, the energy along a less that along c is made of −0.360 from spin–orbit coupling in second variation with smearing, −0.027 from removing the smearing and −0.012 from the dipolar fields between the atoms (without a sample's shape). Half the change in each element's spin–orbit energy is V +0.034, Se −0.380. That splits what two elements cause together equally between them, and would add up to the first part if second order were exact.", "Orbital moments are means over a site's atoms, projected on orthogonalised (Löwdin) atomic orbitals, in second variation, and positive where parallel to the atom's spin.", "The anisotropy field 2|K|/M would be 12.8 T, but no field, magnetic hardness or energy product is given as a value where μ₀M is under 0.2 T.", "The dipolar part is summed over the spin density of the run without spin–orbit coupling. It leaves out each atom's field on itself, taking an atom to be all the points that lie nearest to it.", "In its projected form, r²SCAN sees the spin density only along the direction that is being tested, so a tilt of the spins away from that direction has no exchange field.", "By the DFT code's own check, the state without spin–orbit coupling may be unstable. No lower one was sought, and it could have another anisotropy.", "The finest k-mesh has 21,168 points. The directions' energies are summed on it by tetrahedra, which have no smearing but converge more slowly with the k-mesh. The density, the spin and orbital moments and the elements' shares have a Gaussian smearing of 0.1 eV. The PAW data and the cutoff, of 495 eV, are the defaults of the DFT code.", "The remaining notes are on the crystal's structure and ground state.", "Another structure of this formula, one built by analogy with a form of TaSe₂, in space group R3m, lies 11 meV per atom below the crystal.", "Another structure of this formula, one from the Materials Project in space group P-3m1, lies 6 meV per atom below the crystal.", "The magnetic order is undecided, since the lowest states are too close to rank with confidence."]}, "run_times": {"this_property": ["r²SCAN single point (3 atoms, 784 k-points, spin-polarised): 11 s on 4 vCPUs (Intel Xeon).", "NumPy and SciPy, dipolar sum over the spin density: 1 s on 4 vCPUs (Intel Xeon).", "r²SCAN single point with force-theorem magnetic anisotropy, continued from the converged state, 2 runs (3 atoms, 784 k-points, spin-polarised): 69 s (6,272-point k-mesh for the non-self-consistent bands) and 2.0 min (21,168-point k-mesh for the non-self-consistent bands) on 4 vCPUs (Intel Xeon).", "Together these used 14 vCPU-minutes."]}}